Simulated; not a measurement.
{"formula": "Ta5Nb6W", "space_group": "Immm", "property": "orbital make-up of the electronic states", "method": {"name": "r²SCAN, with Löwdin's projections of the states", "program": "our DFT code", "known_error": "In our tests on 61 crystals, our DFT code and VASP agreed within 0.05 eV on a centre and 1 point on a share nine times in ten, but another choice of orbitals often changes a share by 10 to 60% of itself, and typically moves a centre by 0.1 eV, or by 0.3 for an early metal's d and 0.7 for a metal's p."}, "notes": ["Our DFT code projects the states on free atoms' orbitals, made orthogonal by Löwdin's method, and our own script averages over energy, so counts and shares are approximate.", "A shell's centre is the mean energy of the middle 80% of its filled states, over all its element's atoms, and its marks are the means around their 10% and 90% points. Its count includes its share of the bonds, so a formally empty shell has one too.", "Energies are from the Fermi level, and states are counted down to −17 eV. A shell may have gaps between its marks, so its centre is a mean and needn't be a level. Weight in a distant band can pull a mark far out, and the centre too.", "Densities of states are of both spins, and are converged to about 5%, except beside narrow peaks and in dips. Those at the Fermi level are averaged over about 0.1 eV, so beside a steep edge they take in its tail.", "The rest of the states lies in shells that aren't named, such as most elements' outer s, or in no orbital, as between the atoms. Most metals' empty p shells aren't projected on, so their neighbours' counts and shares take in part of that weight.", "These states are calculated without spin–orbit coupling, which would split Ta 5d and W 5d."], "structure": {"cell": {"a": 4.654, "b": 6.579, "c": 13.973}, "sites": [["Ta", "2a", 0, 0, 0], ["Ta", "4i", 0, 0, 0.3309], ["Ta", "4j", 0.5, 0, 0.166], ["Nb", "4h", 0, 0.2439, 0.5], ["Nb", "8l", 0, 0.253, 0.1638], ["W", "2d", 0.5, 0, 0.5]], "relaxed_in": "r²SCAN", "starting_structure": "a calculated one from the Alexandria database"}, "values": {"filled_shells": {"Ta 5d": {"electrons_per_atom": 3.9, "centre_eV": -1.66, "lower_mark_eV": -3.5, "upper_mark_eV": -0.3}, "Nb 4d": {"electrons_per_atom": 4.3, "centre_eV": -1.77, "lower_mark_eV": -3.7, "upper_mark_eV": -0.3}, "W 5d": {"electrons_per_atom": 4.9, "centre_eV": -1.88, "lower_mark_eV": -3.6, "upper_mark_eV": -0.5}}, "states_at_the_fermi_level_per_eV_per_atom": 1.2, "mean_states_per_eV_per_atom_in_ranges_from_the_fermi_level": {"−1.5 to 0 eV": 1.44, "−0.3 to 0 eV": 1.51, "0 to 0.3 eV": 1.04, "0 to 1.5 eV": 0.59}, "shares_at_the_fermi_level_percent": {"Nb 4d": 44, "Ta 5d": 37, "W 5d": 4, "the rest": 14}, "states_at_the_fermi_level_per_eV_per_atom_of_its_element": {"Ta 5d": 1.07, "Nb 4d": 1.05, "W 5d": 0.65}}, "ground_state": {"method": "r²SCAN", "program": "our DFT code", "energy_above_hull_meV_per_atom": 24, "magnetic_order": "none"}, "notes_on_the_results": {"notes": ["Within 1.5 eV of the Fermi level the density of states, per eV and atom and averaged over about 0.1 eV, is highest (1.78) at the lower end of that range. Within 1.5 eV of the Fermi level it is lowest (0.34) at +1.10 eV."]}, "run_times": {"this_property": ["Our DFT code, r²SCAN single point with density of states (12 atoms, 8×8×8 k-mesh, 15×15×15 k-mesh for the density of states): 82 s on 16 vCPUs (Intel Xeon)."]}}